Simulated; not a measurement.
{"formula": "PrAl3Br12", "space_group": "P3_121", "property": "electric field gradients and quadrupole couplings", "method": {"name": "r²SCAN+rVV10", "program": "our DFT code", "known_error": "In our tests on 74 crystals, 83 quadrupole couplings of various elements lay typically 10% from the measured ones, and within 25% four times in five, though small ones can be far off."}, "notes": ["The gradients are for atoms at rest. Vzz is the tensor's principal value of largest size. A coupling is the size of eQVzz/h, for the isotope's tabulated quadrupole moment Q (Stone, IAEA, INDC(NDS)-0833, 2021). A site's number counts its element's sites in the structure's order.", "Any hyperfine field from the 4f moments of Pr is left out.", "The remaining notes are on the crystal's structure and ground state.", "Pr is calculated as trivalent, with its 4f electrons held in the core, so their moment and levels are left out. Its PAW file is pslibrary's, regenerated with an added f projector that was set by agreement with VASP.", "The gap in r²SCAN+rVV10 is usually too narrow, but the 4f levels that are left out, above all Pr's and Tb's, can really lie inside a wide gap, and make the real one narrower still."], "caution": "Some of these results are doubtful; see the notes after them.", "values": {"sites": {"Pr": {"Vzz_1e21_V_per_m2": null}, "Al1": {"Vzz_1e21_V_per_m2": -0.7, "asymmetry": 0.84, "isotope": "27Al", "quadrupole_coupling_size_MHz": 2.47, "highest_NQR_line_MHz": 0.67}, "Al2": {"Vzz_1e21_V_per_m2": -2.41, "asymmetry": 0.82, "isotope": "27Al", "quadrupole_coupling_size_MHz": 8.56, "highest_NQR_line_MHz": 2.33}, "Br1": {"Vzz_1e21_V_per_m2": 22.8, "asymmetry": 0.73, "Vzz_axis": "towards a neighbouring Al", "isotope": "79Br", "quadrupole_coupling_size_MHz": 170, "highest_NQR_line_MHz": 92.2}, "Br2": {"Vzz_1e21_V_per_m2": 22.5, "asymmetry": 0.77, "Vzz_axis": "towards a neighbouring Al", "isotope": "79Br", "quadrupole_coupling_size_MHz": 168, "highest_NQR_line_MHz": 91.9}, "Br3": {"Vzz_1e21_V_per_m2": 17.7, "asymmetry": 0.98, "isotope": "79Br", "quadrupole_coupling_size_MHz": 132, "highest_NQR_line_MHz": 75.9}, "Br4": {"Vzz_1e21_V_per_m2": 30.1, "asymmetry": 0.04, "Vzz_axis": "towards a neighbouring Al", "isotope": "79Br", "quadrupole_coupling_size_MHz": 225, "highest_NQR_line_MHz": 112}, "Br5": {"Vzz_1e21_V_per_m2": 30.2, "asymmetry": 0.06, "Vzz_axis": "towards a neighbouring Al", "isotope": "79Br", "quadrupole_coupling_size_MHz": 225, "highest_NQR_line_MHz": 113}, "Br6": {"Vzz_1e21_V_per_m2": -21.6, "asymmetry": 0.82, "Vzz_axis": "at 90° to its shortest bond (to Al)", "isotope": "79Br", "quadrupole_coupling_size_MHz": 161, "highest_NQR_line_MHz": 89.2}}}, "structure": {"cell": {"a": 10.29, "c": 18.38}, "sites": [["Pr", "3a", 0.2744, 0, "1/3"], ["Al", "3b", 0.8938, 0, "5/6"], ["Al", "6c", 0.3114, 0.6807, 0.6086], ["Br", "6c", 0.0309, 0.7829, 0.0637], ["Br", "6c", 0.0755, 0.8744, 0.4709], ["Br", "6c", 0.0793, 0.5065, 0.5526], ["Br", "6c", 0.116, 0.417, 0.9798], ["Br", "6c", 0.2131, 0.4968, 0.2027], ["Br", "6c", 0.2372, 0.6998, 0.3777]], "relaxed_in": "r²SCAN+rVV10", "starting_structure": "a calculated one from the Materials Project"}, "ground_state": {"method": "r²SCAN+rVV10", "program": "our DFT code", "energy_above_hull_meV_per_atom": 12, "magnetic_order_without_4f_moments": "none"}, "notes_on_the_results": {"notes": ["In 10²¹ V/m², Vzz comes out as −3.85 (asymmetry 0.98) at Pr. That isn't given as a value, since the 4f electrons are frozen as a round shell, which leaves out their own gradient.", "By Löwdin's projections, Br1's p orbital along the axis of Vzz holds 1.63 electrons, and the two across it 1.84 each on average; Br4's p orbital along the axis of Vzz holds 1.62 electrons, and the two across it 1.90 each on average; Br5's p orbital along the axis of Vzz holds 1.62 electrons, and the two across it 1.90 each on average. These counts move charge from anions to cations, so they compare only between sites with like neighbours, and to about 0.03 electron. In our tests such counts followed large changes of a gradient, but not always those of about 10%.", "Where the asymmetry is near 1, Vzz's sign and axis say little."]}, "run_times": {"this_property": ["Our DFT code, r²SCAN+rVV10 single point with electric field gradients (48 atoms, 36 k-points): 43 s on 16 vCPUs (AMD EPYC).", "Our DFT code, r²SCAN+rVV10 single point (48 atoms, 36 k-points): 61 s on 16 vCPUs (AMD EPYC).", "Together these used 28 vCPU-minutes."]}}